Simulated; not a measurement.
{"formula": "Ca5PbS6", "space_group": "C2/m", "property": "electric field gradients and quadrupole couplings", "method": {"name": "r²SCAN", "program": "dft", "known_error": "In our tests on 74 crystals, 83 quadrupole couplings of various elements lay typically 10% from the measured ones, and within 25% four times in five, though small ones can be far off."}, "notes": ["The gradients are for atoms at rest. Vzz is the tensor's principal value of largest size. A coupling is the size of eQVzz/h, for the isotope's tabulated quadrupole moment Q (Stone, IAEA, INDC(NDS)-0833, 2021). A site's number counts its element's sites in the structure's order.", "Spin–orbit coupling is left out, which can move the gradients at and beside Pb. In our tests it moved some heavy elements' by next to nothing, and Bi's in Bi₂Se₃ by over half.", "We haven't compared a gradient at Pb with measurement, so the known error doesn't cover it.", "The remaining notes are on the crystal's structure and ground state.", "The gap in r²SCAN is typically 20 to 30% too narrow, by our tests."], "values": {"sites": {"Ca1": {"Vzz_1e21_V_per_m2": -0.89, "asymmetry": 0.68, "isotope": "43Ca", "quadrupole_coupling_size_MHz": 0.881, "highest_NQR_line_MHz": 0.18}, "Ca2": {"Vzz_1e21_V_per_m2": 0.53, "asymmetry": 0.2, "isotope": "43Ca", "quadrupole_coupling_size_MHz": 0.519, "highest_NQR_line_MHz": 0.111}, "Ca3": {"Vzz_1e21_V_per_m2": -0.27, "asymmetry": 0.3, "isotope": "43Ca", "quadrupole_coupling_size_MHz": 0.27, "highest_NQR_line_MHz": 0.057}, "Pb": {"Vzz_1e21_V_per_m2": 1.26, "asymmetry": 0.17}, "S1": {"Vzz_1e21_V_per_m2": 2.06, "asymmetry": 0.29, "Vzz_axis": "along its bonds to Ca and Pb", "isotope": "33S", "quadrupole_coupling_size_MHz": 3.45, "highest_NQR_line_MHz": 1.75}, "S2": {"Vzz_1e21_V_per_m2": 2.18, "asymmetry": 0.12, "Vzz_axis": "along its bonds to Ca and Pb", "isotope": "33S", "quadrupole_coupling_size_MHz": 3.67, "highest_NQR_line_MHz": 1.84}}}, "structure": {"cell": {"a": 7.047, "b": 12.205, "c": 7.042, "beta": 109.5}, "sites": [["Ca", "2a", 0, 0, 0], ["Ca", "4g", 0, 0.3353, 0], ["Ca", "4h", 0, 0.1673, 0.5], ["Pb", "2d", 0, 0.5, 0.5], ["S", "4i", 0.2429, 0, 0.7557], ["S", "8j", 0.2437, 0.1712, 0.2453]], "relaxed_in": "r²SCAN", "starting_structure": "a calculated one from the Alexandria database"}, "ground_state": {"method": "r²SCAN", "program": "dft", "energy_above_hull_meV_per_atom": 13, "magnetic_order": "none"}, "notes_on_the_results": {"notes": ["By Löwdin's projections, S1's p orbital along the axis of Vzz holds 1.59 electrons, and the two across it 1.68 each on average; S2's p orbital along the axis of Vzz holds 1.59 electrons, and the two across it 1.68 each on average. These counts move charge from anions to cations, so they compare only between sites with like neighbours, and to about 0.03 electron. In our tests an imbalance of under 0.2 electron followed the gradient poorly."]}, "run_times": {"this_property": ["r²SCAN single point with electric field gradients (12 atoms, 135 k-points): 27 s on 4 vCPUs (Intel Xeon).", "r²SCAN single point (12 atoms, 135 k-points): 37 s on 4 vCPUs (Intel Xeon).", "Together these used 4.3 vCPU-minutes."]}}